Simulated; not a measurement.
{"material": "Na₀.₅Ag₀.₅Ta₀.₇₅Sb₀.₂₅O₃/KTaO₃ on KTaO₃(001)", "family": "junctions of perovskite oxides", "design": {"substrate": "KTaO3", "face": "001", "first": "Na0.5Ag0.5Ta0.75Sb0.25O3", "second": "KTaO3"}, "junction": "Na₀.₅Ag₀.₅Ta₀.₇₅Sb₀.₂₅O₃/KTaO₃ on KTaO₃(001)", "structure": "perovskite", "substrate": "KTaO₃", "face": "(001)", "method": {"program": "dft", "version": "0.2.0 for most permittivities and relaxations of superlattices", "settings": "PAW at 520 eV. Each layer is relaxed in r²SCAN as a strained bulk crystal. Its band edges are those of a dielectric-dependent hybrid, which is PBE0 with its share of exact exchange set once to the inverse of the layer's electronic permittivity in r²SCAN. r²SCAN adds the shifts from a finer k-mesh and from spin–orbit coupling. The potentials at the atoms of an r²SCAN superlattice line up the two layers, whose middles are held while the interfaces relax, and the barriers are the mean of its two interfaces'."}, "check_against_measurements": {"summary": "The barrier for holes was compared with five measured junctions (Schafranek et al., 2011; Treske et al., 2015; Baniecki et al., 2017; Kim et al., 2019; Hoffmann et al., 2026), which are too few for a verdict. Two of the five are photoemission values that their authors think 0.3 and 0.4 eV too small, and two more junctions were left out since laboratories disagree. Its mean error was 0.58 eV in a value, more than the measured values' mean size of 0.34 eV, and 0.43 eV in a change between two junctions, which beats predicting no change (0.73 eV) only through one of the five. Two barriers calculated as 1.1 eV were measured as 0.16 and 0.30 eV, and one calculated as −0.54 eV as 0.15 eV. HSE06, which hadn't been chosen beforehand, did better on the same five, with 0.37 eV in a value and 0.16 eV in a change. The barrier for electrons did worse than predicting no change, with a mean error of 1.2 eV on six junctions, whose values were derived from valence offsets and gaps, or from tunnelling fits that their authors call underestimates (Kim et al., 2017 and 2019; Cho et al., 2021). Alloys and the gaps are unchecked.", "properties": {"barrier for holes": {"bar": "missed, with too few cases, an error in a change of 0.43 eV, against a bar of 0.35 and 0.73 for predicting no change, and an error in a value of 0.58 eV, against a bar of 0.17", "least_change_taken_as_resolved": "0.75 eV"}}, "failed": {"barrier for electrons": "an error in a change of 0.83 eV, against a bar of 0.13 and 0.27 for predicting no change"}}, "warnings": "An alloy is one small ordered cell, the interfaces are undoped, and the atoms don't vibrate. Whether a layer could be grown, or would relax its strain, separate or take another structure, is untested. Each bulk layer keeps a centre of inversion, so a ferroelectric is calculated unpolarised. The superlattice's free planes can polarise. In five junctions with a titanate, barring their moves in the plane changed the r²SCAN line-up by up to 0.05 eV. Relaxed in the DFT code's r²SCAN, eleven alloys' lattice constants lay from 0.1% below to 0.8% above the interpolated ones, so an alloy's strains can be out by that much. Two B cations in equal amounts are in rock-salt order, whose gap may be far from a random alloy's. The layers share an AO plane at one interface and a BO₂ plane at the other, and the barriers are the mean of the two. Those planes leave no charge even where the cations' valences differ, so any electron gas is left out.", "definitions": "The barrier for electrons is the second layer's conduction edge less the first's, and that for holes is the first's valence edge less the second's. Of the four methods, the last is the result, and the only one that the check against measurements speaks of. The substrate only sets the lattice in the plane. Strain is positive under tension, against a lattice that in an alloy is interpolated linearly between calculated ones.", "barriers_from_the_first_layer_into_the_second_eV": {"r²SCAN": {"electrons": -0.194, "holes": 0.475}, "HSE06": {"electrons": -0.205, "holes": 0.409}, "dielectric-dependent hybrid": {"electrons": -0.204, "holes": 0.428}, "that hybrid with spin–orbit coupling": {"electrons": -0.314, "holes": 0.454}}, "calculated_alignment": "staggered (type II)", "layers": [{"material": "Na₀.₅Ag₀.₅Ta₀.₇₅Sb₀.₂₅O₃", "is_an_ordered_model_of_an_alloy": true, "strains_along_the_cell_vectors_in_the_plane_percent": [2.41, 2.41], "principal_strains_in_the_plane_percent": [2.41, 2.41], "strain_along_the_growth_percent": -0.91, "mean_bonds_A": {"Ta–O": 1.999, "Sb–O": 1.998}, "mean_B_O_B_angles_degrees": {"in the plane": 164.6, "across the plane": 157.1}, "electronic_permittivity_r2scan": 4.95, "share_of_exact_exchange": 0.202, "orbitals_of_the_edges_r2scan": {"valence": {"O 2p": 0.67, "Ag 4d": 0.328}, "conduction": {"O 2p": 0.007, "Ta 5d": 0.967, "Sb 5s": 0.009, "Ag 4d": 0.011}}, "gap_eV": {"r²SCAN": 2.346, "HSE06": 3.375, "dielectric-dependent hybrid": 3.698, "that hybrid with spin–orbit coupling": 3.634}, "structure_before_relaxing_A": {"symbols": ["O", "O", "O", "O", "O", "O", "O", "O", "O", "O", "O", "O", "Ta", "Ta", "Ta", "Sb", "Na", "Ag", "Na", "Ag"], "cell": [[5.643, 0.0, 0.0], [0.0, 5.643, 0.0], [0.0, 0.0, 7.681285]], "positions": [[1.269675, 1.551825, -0.19204], [4.091175, 1.269675, 0.19204], [1.551825, 4.373325, -0.19204], [4.373325, 4.091175, 0.19204], [0.282139, 0.0, 1.920321], [2.539361, 2.8215, 1.920321], [1.269675, 1.551825, 4.032682], [4.091175, 1.269675, 3.648603], [1.551825, 4.373325, 4.032682], [4.373325, 4.091175, 3.648603], [-0.282139, 0.0, 5.760964], [3.103639, 2.8215, 5.760964], [0.0, 0.0, 0.0], [2.8215, 2.8215, 0.0], [0.0, 0.0, 3.840642], [2.8215, 2.8215, 3.840642], [2.8215, 0.0, 1.920321], [0.0, 2.8215, 1.920321], [2.8215, 0.0, 5.760964], [0.0, 2.8215, 5.760964]]}, "structure_after_relaxing_A": {"symbols": ["O", "O", "O", "O", "O", "O", "O", "O", "O", "O", "O", "O", "Ta", "Ta", "Ta", "Sb", "Na", "Ag", "Na", "Ag"], "cell": [[5.643, 0.0, 0.0], [-0.0, 5.643, 0.0], [-0.008031, -0.002351, 7.721331]], "positions": [[1.425898, 1.389013, 7.468692], [4.211653, 1.394038, 0.252696], [1.423315, 4.246611, 7.468635], [4.209071, 4.251636, 0.25264], [0.372029, 0.000498, 1.931683], [2.41262, 2.821865, 1.936473], [1.420244, 1.397844, 4.146399], [4.202482, 1.385874, 3.576366], [1.432487, 4.254774, 4.144965], [4.214725, 4.242805, 3.574933], [5.262939, -0.002849, 5.789648], [3.222349, 2.818784, 5.784858], [0.0, 0.0, 0.0], [2.8215, 2.8215, 0.0], [-0.004016, -0.001176, 3.860666], [2.817484, 2.820324, 3.860666], [2.853193, -0.002441, 1.922461], [-0.037999, 2.8198, 1.932863], [2.781776, 8.9e-05, 5.79887], [0.029968, 2.820849, 5.788469]]}}, {"material": "KTaO₃", "is_an_ordered_model_of_an_alloy": false, "strains_along_the_cell_vectors_in_the_plane_percent": [0.0, 0.0], "principal_strains_in_the_plane_percent": [0.0, 0.0], "strain_along_the_growth_percent": -0.0, "mean_bonds_A": {"Ta–O": 1.995}, "mean_B_O_B_angles_degrees": {"in the plane": 180.0, "across the plane": 180.0}, "electronic_permittivity_r2scan": 4.91, "share_of_exact_exchange": 0.204, "orbitals_of_the_edges_r2scan": {"valence": {"O 2p": 1.0}, "conduction": {"Ta 5d": 1.0}}, "gap_eV": {"r²SCAN": 2.626, "HSE06": 3.579, "dielectric-dependent hybrid": 3.922, "that hybrid with spin–orbit coupling": 3.775}, "structure_before_relaxing_A": {"symbols": ["O", "O", "O", "O", "O", "O", "O", "O", "O", "O", "O", "O", "Ta", "Ta", "Ta", "Ta", "K", "K", "K", "K"], "cell": [[5.643, 0.0, 0.0], [0.0, 5.643, 0.0], [0.0, 0.0, 7.98]], "positions": [[1.269675, 1.551825, -0.19951], [4.091175, 1.269675, 0.19951], [1.551825, 4.373325, -0.19951], [4.373325, 4.091175, 0.19951], [0.282136, 0.0, 1.995], [2.539364, 2.8215, 1.995], [1.269675, 1.551825, 4.18951], [4.091175, 1.269675, 3.79049], [1.551825, 4.373325, 4.18951], [4.373325, 4.091175, 3.79049], [-0.282136, 0.0, 5.985], [3.103636, 2.8215, 5.985], [0.0, 0.0, 0.0], [2.8215, 2.8215, 0.0], [0.0, 0.0, 3.99], [2.8215, 2.8215, 3.99], [2.8215, 0.0, 1.995], [0.0, 2.8215, 1.995], [2.8215, 0.0, 5.985], [0.0, 2.8215, 5.985]]}, "structure_after_relaxing_A": {"symbols": ["O", "O", "O", "O", "O", "O", "O", "O", "O", "O", "O", "O", "Ta", "Ta", "Ta", "Ta", "K", "K", "K", "K"], "cell": [[5.643, 0.0, 0.0], [0.0, 5.643, 0.0], [0.0, 0.0, 7.979833]], "positions": [[1.410542, 1.410984, 7.979311], [4.232042, 1.410516, 0.000522], [1.410958, 4.232484, 7.979311], [4.232458, 4.232016, 0.000522], [0.000791, -5.2e-05, 1.994958], [2.820709, 2.821448, 1.994958], [1.410542, 1.410984, 3.990439], [4.232042, 1.410516, 3.989395], [1.410958, 4.232484, 3.990439], [4.232458, 4.232016, 3.989395], [5.642209, 5.2e-05, 5.984875], [2.822291, 2.821552, 5.984875], [0.0, -0.0, 0.0], [2.8215, 2.8215, 0.0], [0.0, -0.0, 3.989917], [2.8215, 2.8215, 3.989917], [2.821659, -0.000217, 1.994958], [-0.000159, 2.821283, 1.994958], [2.821341, 0.000217, 5.984875], [0.000159, 2.821717, 5.984875]]}}], "superlattice": {"thicknesses_A": {"KTaO₃": 21.9, "Na₀.₅Ag₀.₅Ta₀.₇₅Sb₀.₂₅O₃": 25.1}, "atoms_held": [1, 3, 6, 8, 11, 14, 17, 20, 23, 26, 29, 31, 34, 36, 39, 42, 45, 48, 51, 53, 56, 59, 63, 66, 70, 73, 76, 79, 82, 85, 89, 92, 95, 98, 102, 105, 108, 111, 115, 118], "structure_before_relaxing_A": {"symbols": ["O", "O", "O", "O", "O", "O", "O", "O", "O", "O", "O", "O", "O", "O", "O", "O", "O", "O", "O", "O", "O", "O", "O", "O", "O", "O", "O", "O", "O", "O", "O", "O", "O", "Ta", "Ta", "Ta", "Ta", "Ta", "Ta", "Ta", "Ta", "Ta", "Ta", "Ta", "K", "K", "K", "K", "K", "K", "K", "K", "K", "K", "K", "O", "O", "O", "O", "O", "O", "O", "O", "O", "O", "O", "O", "O", "O", "O", "O", "O", "O", "O", "O", "O", "O", "O", "O", "O", "O", "O", "O", "O", "O", "O", "O", "O", "O", "O", "O", "O", "O", "O", "Ta", "Ta", "Ta", "Ta", "Ta", "Ta", "Ta", "Ta", "Ta", "Ta", "Sb", "Sb", "Sb", "Na", "Na", "Na", "Ag", "Ag", "Ag", "Na", "Na", "Na", "Na", "Ag", "Ag", "Ag"], "cell": [[5.643, 0.0, 0.0], [0.0, 5.643, 0.0], [-0.026101, -0.007641, 47.038866]], "positions": [[1.384441, 1.403343, 47.038344], [1.410542, 1.410984, 7.979311], [1.410542, 1.410984, 15.959144], [4.232042, 1.410516, 7.980355], [4.232042, 1.410516, 15.960188], [1.384857, 4.224843, 47.038344], [1.410958, 4.232484, 7.979311], [1.410958, 4.232484, 15.959144], [4.232458, 4.232016, 7.980355], [4.232458, 4.232016, 15.960188], [0.000791, -5.2e-05, 1.994958], [0.000791, -5.2e-05, 9.974791], [0.000791, -5.2e-05, 17.954624], [2.820709, 2.821448, 1.994958], [2.820709, 2.821448, 9.974791], [2.820709, 2.821448, 17.954624], [1.410542, 1.410984, 3.990439], [1.410542, 1.410984, 11.970272], [1.410542, 1.410984, 19.950105], [4.232042, 1.410516, 3.989395], [4.232042, 1.410516, 11.969228], [4.232042, 1.410516, 19.949061], [1.410958, 4.232484, 3.990439], [1.410958, 4.232484, 11.970272], [1.410958, 4.232484, 19.950105], [4.232458, 4.232016, 3.989395], [4.232458, 4.232016, 11.969228], [4.232458, 4.232016, 19.949061], [-0.000791, 5.2e-05, 5.984875], [-0.000791, 5.2e-05, 13.964708], [2.822291, 2.821552, 5.984875], [2.822291, 2.821552, 13.964708], [2.822291, 2.821552, 21.944541], [-0.0, -0.0, -0.0], [-0.0, -0.0, 7.979833], [-0.0, -0.0, 15.959666], [2.8215, 2.8215, 7.979833], [2.8215, 2.8215, 15.959666], [-0.0, -0.0, 3.989917], [-0.0, -0.0, 11.96975], [-0.0, -0.0, 19.949583], [2.8215, 2.8215, 3.989917], [2.8215, 2.8215, 11.96975], [2.8215, 2.8215, 19.949583], [2.821659, -0.000217, 1.994958], [2.821659, -0.000217, 9.974791], [2.821659, -0.000217, 17.954624], [-0.000159, 2.821283, 1.994958], [-0.000159, 2.821283, 9.974791], [-0.000159, 2.821283, 17.954624], [2.821341, 0.000217, 5.984875], [2.821341, 0.000217, 13.964708], [0.000159, 2.821717, 5.984875], [0.000159, 2.821717, 13.964708], [0.000159, 2.821717, 21.944541], [1.431921, 1.390776, 23.622234], [1.42389, 1.388425, 31.343565], [1.415859, 1.386074, 39.064896], [4.209645, 1.39345, 24.127569], [4.201614, 1.391099, 31.8489], [4.193583, 1.388748, 39.570231], [4.211653, 1.394038, 0.252696], [1.429338, 4.248374, 23.622177], [1.421307, 4.246023, 31.343508], [1.413276, 4.243672, 39.064839], [4.207063, 4.251048, 24.127513], [4.199032, 4.248697, 31.848844], [4.191001, 4.246346, 39.570175], [4.209071, 4.251636, 0.25264], [0.370021, -9e-05, 25.806556], [0.36199, -0.002441, 33.527887], [0.353959, -0.004792, 41.249218], [2.410612, 2.821277, 25.811346], [2.402581, 2.818926, 33.532677], [2.39455, 2.816575, 41.254008], [1.418236, 1.397256, 28.021272], [1.410205, 1.394905, 35.742603], [1.402174, 1.392554, 43.463934], [4.200474, 1.385286, 27.451239], [4.192443, 1.382935, 35.17257], [4.184412, 1.380584, 42.893901], [1.430479, 4.254186, 28.019838], [1.422448, 4.251835, 35.741169], [1.414417, 4.249484, 43.4625], [4.212717, 4.242217, 27.449806], [4.204686, 4.239866, 35.171137], [4.196655, 4.237515, 42.892468], [5.268962, -0.001086, 21.94319], [5.260931, -0.003437, 29.664521], [5.2529, -0.005788, 37.385852], [5.244869, 5.634861, 45.107183], [3.220341, 2.818196, 29.659731], [3.21231, 2.815845, 37.381062], [3.204279, 2.813494, 45.102393], [-0.002008, -0.000588, 23.874873], [-0.010039, -0.002939, 31.596204], [-0.01807, -0.00529, 39.317535], [2.819492, 2.820912, 23.874873], [2.811461, 2.818561, 31.596204], [2.80343, 2.81621, 39.317535], [2.8215, 2.8215, -0.0], [-0.006024, -0.001764, 27.735539], [-0.014055, -0.004115, 35.45687], [-0.022086, -0.006466, 43.178201], [2.815476, 2.819736, 27.735539], [2.807445, 2.817385, 35.45687], [2.799414, 2.815034, 43.178201], [2.851185, -0.003029, 25.797334], [2.843154, -0.00538, 33.518665], [2.835123, 5.635269, 41.239996], [5.602993, 2.819212, 25.807736], [5.594962, 2.816861, 33.529067], [5.586931, 2.81451, 41.250398], [2.787799, 0.001852, 21.952412], [2.779768, -0.000499, 29.673743], [2.771737, -0.00285, 37.395074], [2.763706, -0.005201, 45.116405], [0.02796, 2.820261, 29.663342], [0.019929, 2.81791, 37.384673], [0.011898, 2.815559, 45.106004]]}, "structure_after_relaxing_A": {"symbols": ["O", "O", "O", "O", "O", "O", "O", "O", "O", "O", "O", "O", "O", "O", "O", "O", "O", "O", "O", "O", "O", "O", "O", "O", "O", "O", "O", "O", "O", "O", "O", "O", "O", "Ta", "Ta", "Ta", "Ta", "Ta", "Ta", "Ta", "Ta", "Ta", "Ta", "Ta", "K", "K", "K", "K", "K", "K", "K", "K", "K", "K", "K", "O", "O", "O", "O", "O", "O", "O", "O", "O", "O", "O", "O", "O", "O", "O", "O", "O", "O", "O", "O", "O", "O", "O", "O", "O", "O", "O", "O", "O", "O", "O", "O", "O", "O", "O", "O", "O", "O", "O", "Ta", "Ta", "Ta", "Ta", "Ta", "Ta", "Ta", "Ta", "Ta", "Ta", "Sb", "Sb", "Sb", "Na", "Na", "Na", "Ag", "Ag", "Ag", "Na", "Na", "Na", "Na", "Ag", "Ag", "Ag"], "cell": [[5.643, 0.0, 0.0], [0.0, 5.643, 0.0], [-0.026101, -0.007641, 47.038866]], "positions": [[1.401007, 1.364841, 46.930276], [1.410542, 1.410984, 7.979311], [1.405749, 1.411593, 15.947699], [4.232042, 1.410516, 7.980355], [4.22728, 1.411526, 15.965656], [1.379056, 4.199783, 46.949551], [1.410958, 4.232484, 7.979311], [1.405494, 4.232395, 15.948046], [4.232458, 4.232016, 7.980355], [4.227439, 4.232526, 15.96603], [0.066679, -0.001776, 2.00997], [0.000791, -5.2e-05, 9.974791], [0.023548, 0.00199, 17.948263], [2.755274, 2.808593, 1.996551], [2.820709, 2.821448, 9.974791], [2.783897, 2.822133, 17.946768], [1.414986, 1.409311, 4.019313], [1.410542, 1.410984, 11.970272], [1.414476, 1.402901, 20.002949], [4.23649, 1.410057, 3.975199], [4.232042, 1.410516, 11.969228], [4.222238, 1.410902, 19.897011], [1.415886, 4.229858, 4.014942], [1.410958, 4.232484, 11.970272], [1.414014, 4.243912, 20.001099], [4.235034, 4.228732, 3.972201], [4.232458, 4.232016, 11.969228], [4.222913, 4.235791, 19.894617], [-0.008676, -0.002321, 5.988883], [-0.000791, 5.2e-05, 13.964708], [2.832992, 2.821218, 5.986918], [2.822291, 2.821552, 13.964708], [2.941937, 2.828454, 21.918154], [-0.02499, 0.061949, 0.01071], [0.0, 0.0, 7.979833], [0.027318, 0.001128, 15.956775], [2.8215, 2.8215, 7.979833], [2.844588, 2.822528, 15.955431], [-0.016637, 0.016916, 3.992108], [0.0, 0.0, 11.96975], [0.055729, 0.001213, 19.943251], [2.797, 2.837676, 3.997146], [2.8215, 2.8215, 11.96975], [2.890683, 2.822884, 19.935416], [2.807767, 0.020251, 2.010665], [2.821659, -0.000217, 9.974791], [2.843096, 0.001711, 17.947333], [-0.003131, 2.840483, 2.005051], [-0.000159, 2.821283, 9.974791], [0.024291, 2.823132, 17.945684], [2.817698, 0.003661, 5.98927], [2.821341, 0.000217, 13.964708], [-0.00704, 2.825453, 5.988879], [0.000159, 2.821717, 13.964708], [0.042058, 2.823031, 21.904402], [1.464654, 1.379944, 23.697486], [1.42389, 1.388425, 31.343565], [1.35479, 1.456965, 39.035978], [4.246734, 1.415521, 24.021281], [4.201614, 1.391099, 31.8489], [4.119379, 1.328213, 39.554516], [4.226901, 1.395209, 0.106697], [1.455535, 4.260784, 23.707969], [1.421307, 4.246023, 31.343508], [1.474188, 4.316114, 39.086751], [4.238804, 4.242394, 24.024565], [4.199032, 4.248697, 31.848844], [4.261473, 4.187442, 39.579711], [4.213294, 4.23703, 0.13875], [0.31147, 0.017108, 25.812119], [0.36199, -0.002441, 33.527887], [0.332796, 0.088534, 41.237964], [2.446906, 2.820625, 25.8181], [2.402581, 2.818926, 33.532677], [2.412831, 2.82977, 41.245988], [1.38874, 1.427227, 28.024303], [1.410205, 1.394905, 35.742603], [1.271271, 1.522043, 43.463108], [4.171883, 1.35641, 27.474231], [4.192443, 1.382935, 35.17257], [4.060238, 1.26652, 42.966464], [1.461218, 4.285306, 28.006773], [1.422448, 4.251835, 35.741169], [1.531204, 4.376732, 43.372495], [4.247763, 4.209533, 27.455859], [4.204686, 4.239866, 35.171137], [4.307434, 4.133233, 42.890901], [5.457969, 0.000833, 21.901147], [5.257547, -0.013031, 29.669771], [5.2529, -0.005788, 37.385852], [5.352433, 5.568191, 45.108062], [3.216813, 2.818985, 29.663231], [3.21231, 2.815845, 37.381062], [3.103075, 2.819501, 45.095224], [0.127816, 1.2e-05, 23.861823], [-0.010039, -0.002939, 31.596204], [-0.014454, -0.120773, 39.311939], [2.906801, 2.820539, 23.883045], [2.811461, 2.818561, 31.596204], [2.799956, 2.701024, 39.312064], [2.833783, 2.887865, 0.014396], [-0.004571, -0.000256, 27.744853], [-0.014055, -0.004115, 35.45687], [-0.014363, -0.005452, 43.166857], [2.821026, 2.820167, 27.739464], [2.807445, 2.817385, 35.45687], [2.790906, 2.816258, 43.170035], [2.89691, -0.013446, 25.774619], [2.843154, -0.00538, 33.518665], [2.827345, 5.516276, 41.251921], [5.630033, 2.813808, 25.821427], [5.594962, 2.816861, 33.529067], [5.585617, 2.745989, 41.251613], [2.939519, -0.001552, 21.904017], [2.784517, 0.010342, 29.673395], [2.771737, -0.00285, 37.395074], [2.795487, 0.080626, 45.109401], [0.028122, 2.829139, 29.66739], [0.019929, 2.81791, 37.384673], [-0.006657, 2.856266, 45.119204]]}}, "run_times": ["r²SCAN relaxation of a strained layer in the DFT code, 4 runs (20 atoms): 20 to 97 s each on 16 vCPUs (AMD EPYC, Intel Xeon).", "r²SCAN bands and permittivity of a strained layer in the DFT code, 2 runs (20 atoms): 50 to 249 s each on 16 vCPUs (AMD EPYC, Intel Xeon).", "r²SCAN, HSE06, dielectric-dependent hybrid and spin–orbit levels of a strained layer in the DFT code, 2 runs (20 atoms): 105 to 415 s each on 16 vCPUs (AMD EPYC, Intel Xeon).", "r²SCAN relaxation of the superlattice (120 atoms): 514 s on 16 vCPUs (Intel Xeon)."]}